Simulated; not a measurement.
{"formula": "La3Zn2In", "space_group": "P4/mmm", "property": "electron–phonon coupling and superconductivity", "method": {"name": "An attempt at harmonic phonons and their coupling to the electrons by linear response in r²SCAN, without spin–orbit coupling, and then at the isotropic Eliashberg equations, with an assumed μ* of 0.13, the conventional value (arXiv:cond-mat/9604124), which we take at the phonons' root mean square energy", "program": "dft", "known_error": "In our tests, several metals that have been made had an imaginary phonon in PBEsol, and of the 48 that didn't, three had one in r²SCAN."}, "notes": ["The DFT code relaxed the crystal again in r²SCAN, where its volume is the same. Linear response gave its harmonic phonons and their coupling to the electrons, on a mesh that stands for a supercell 11 Å wide. The electrons' smearing of 0.4 eV, with which the phonons were calculated, can hide a weak charge-density wave. For the sums over the Fermi surface, the phonons and their coupling were interpolated onto a much denser mesh.", "Spin fluctuations are left out, and if they are strong here they would lower the transition, or remove it."], "caution": "The crystal's structure or ground state is in some doubt; see the notes after the results.", "structure": {"cell": {"a": 3.771, "c": 11.781}, "sites": [["La", "1a", 0, 0, 0], ["La", "2g", 0, 0, 0.3149], ["Zn", "2h", 0.5, 0.5, 0.1542], ["In", "1d", 0.5, 0.5, 0.5]], "relaxed_in": "r²SCAN", "starting_structure": "a calculated one from the Alexandria database"}, "values": {"electron_phonon_coupling_lambda": null, "superconducting_temperature_K": null}, "ground_state": {"method": "r²SCAN", "program": "dft", "energy_above_hull_meV_per_atom": 21, "magnetic_order": "ferromagnetic", "kind_of_order_is_decided_in_this_method": false}, "notes_on_the_results": {"notes": ["No value is given. The ground state has moments, which a run in PBEsol didn't keep, and this calculation is of the crystal without them.", "In r²SCAN it has an imaginary harmonic phonon, of 2.5i meV at q = (0.5, 0.5, 0) in the reciprocal axes of the cell that is given. The crystal may distort, or be held by its atoms' own motion, or the functional may be wrong. A mode this small can also come from too few k-points. Over the two modes of that frequency, Zn has 56% of the atoms' mean square displacement, La 28% and In 17%. That displacement is 100% in the plane of a and b. Of the mean square motion between Zn and its nearest neighbours (La), 4% is along the bonds and the rest across them. There were 2 runs, in which the phonons' mesh, the k-points and the Fermi surface's mesh stood for supercells of the following widths. At 11, 34 and 91 Å, some phonons came out imaginary between the calculated wavevectors, and λ was 0.94. At 15, 30 and 121 Å, a calculated phonon was imaginary, at 2.5i meV. The last run that gave numbers is the one at 11, 34 and 91 Å. The run's numbers follow all the same. They may be far off.", "Coupling: λ = 0.94, with 0.96 states per eV per atom at r²SCAN's Fermi level. The phonons that couple have a logarithmic mean of 6.9 meV and a root mean square of 9.4 meV, so λ⟨ω²⟩ = 83 meV². That product goes inversely as the mass of the atoms that move, so it weighs light atoms most, and compares the strength of scattering only between crystals of like masses. The highest phonon is 16.1 meV.", "Phonons under 7.0 meV give half of λ. By wavevector, the 37% of the zone that couples most strongly gives half. The three lowest of the 18 branches give 46%. By the atoms that move, La gives 0.46, Zn gives 0.30 and In gives 0.18.", "Transition: the isotropic Eliashberg equations give 4.0 K with an assumed repulsion of μ* = 0.13 at the phonons' root mean square energy, 5.0 K with 0.10 and 3.2 K with 0.16. McMillan's formula gives 4.3 K, and Allen and Dynes's 4.5 K.", "The anisotropic equations, which let the gap vary over the Fermi surface as it can in a clean crystal, and follow the density of states away from the Fermi level, give 4.5 K. At a quarter of that temperature, the middle 90% of the states at the Fermi level have gaps of 0.43 to 0.92 meV, a spread of 69% of their mean.", "The coupling makes the electrons 1 + λ = 1.94 times as heavy, and with that their heat capacity over the temperature is γ = 26.37 mJ/(mol K²) per formula unit. The bands alone give a plasma energy of E = 3.6 eV and a Fermi speed of v = 0.38 × 10⁶ m/s, in the mean over directions. Without defects, the London penetration depth is then ħc√(1 + λ)/E = 77 nm. Mitrović's fit gives a superconducting gap of Δ = 0.657 meV for the isotropic transition, and so a coherence length of ħv/(πΔ(1 + λ)) = 62 nm.", "With an eighth of the points on the mesh for the Fermi surface, λ comes out within 1%, and the transition within 0.1 K. The full mesh's density of states is within 3% of the converged one. These numbers are from the run at 11, 34 and 91 Å. The phonons were calculated directly at none of the wavevectors that would double the primitive cell, so an instability there could be missed. The usual correction of the interpolated phonons, from a finer mesh of k-points, couldn't be had, so they are interpolated plainly, which can put λ a fifth or more off.", "The remaining notes are on the crystal's structure and ground state.", "The magnetic order is undecided, since the lowest states are too close to rank with confidence. DFT often gives a metal weak moments that the real one lacks, so this one's may not be real."]}, "run_times": {"this_property": ["r²SCAN single point, 2 runs (6 atoms): 8 s (50 k-points) and 24 s (588 k-points) on 4 vCPUs (Intel Xeon).", "r²SCAN relaxation (6 atoms, 256 k-points, 2 steps): 18 s on 4 vCPUs (Intel Xeon).", "r²SCAN DFPT electron–phonon coupling with its ground state, Boltzmann resistivity and Eliashberg equations (6 atoms, 243 k-points, 9-point q-mesh, 4,608-point fine k- and q-mesh): 74 min on 16 vCPUs (Intel Xeon).", "r²SCAN DFPT electron–phonon coupling with its ground state, Boltzmann resistivity and Eliashberg equations, stopped early after an imaginary phonon (6 atoms, 128 k-points, 16-point q-mesh): 4.5 min on 16 vCPUs (Intel Xeon).", "Together these used 21 vCPU-hours."]}}